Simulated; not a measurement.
{"formula": "Ag6Au2Sb", "space_group": "Immm", "property": "plasma frequency and Fermi velocity", "method": {"name": "r²SCAN", "program": "The DFT code and BoltzTraP2 26.3.1", "known_error": "In our tests on 28 metals, its plasma frequencies missed the measured ones by 13% in the median and were mostly too high, most of all in the magnets Fe and FeSn, at 1.7 and 2.6 times the measured."}, "notes": ["BoltzTraP2 interpolated the bands from 1472 irreducible k-points. The sums over the Fermi surface are at 300 K, without spin–orbit coupling. The plasma frequency is Drude's, unscreened. All electrons are taken to have one mean free path λ, which isn't calculated. Correlations that make electrons heavier are left out."], "values": {"plasma_frequency_eV": 5.67, "rms_fermi_velocity_1e5_m_per_s": 9.21, "resistivity_times_mean_free_path_1e-16_ohm_m2": 15.1, "lowest_plasma_frequency_eV": 5.01, "highest_plasma_frequency_eV": 6.77, "resistivity_times_mean_free_path_along_best_axis_1e-16_ohm_m2": 10.7, "resistivity_times_mean_free_path_along_worst_axis_1e-16_ohm_m2": 19.1}, "structure": {"cell": {"a": 3.024, "b": 8.77, "c": 12.429}, "sites": [["Ag", "4g", 0, 0.3372, 0], ["Ag", "8l", 0, 0.3305, 0.3277], ["Au", "4i", 0, 0, 0.3366], ["Sb", "2a", 0, 0, 0]], "relaxed_in": "r²SCAN", "starting_structure": "a calculated one from the Alexandria database"}, "ground_state": {"method": "r²SCAN", "program": "dft", "energy_above_hull_meV_per_atom": 62, "magnetic_order": "none"}, "notes_on_the_results": {"notes": ["The plasma frequency is 6.77 eV along a, 5.04 along c and 5.01 along b, with a root mean square of 5.67. On their own k-mesh, these sums have 0.27 states per eV and atom at the Fermi level.", "The resistivity times λ is 10.7 × 10⁻¹⁶ Ω m² along a, 18.8 along b and 19.1 along c, with a harmonic mean of 15.1."]}, "run_times": {"this_property": ["r²SCAN single point with band energies (9 atoms, 320 k-points, bands at 87 k-points): 21 s on 4 vCPUs (AMD EPYC).", "r²SCAN single point with band energies, 7 runs (9 atoms, 320 k-points): from 13 s (bands at 215 k-points) to 22 s (bands at 320 k-points) on 16 vCPUs (AMD EPYC), summing to 2.1 min.", "BoltzTraP2, band interpolation and Boltzmann transport, 4 runs (9 atoms, 5 bands): from 9 s (215 irreducible k-points) to 20 s (1,472 irreducible k-points) on 4 vCPUs (AMD EPYC), summing to 50 s.", "Together these used 38 vCPU-minutes."]}}